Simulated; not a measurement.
{"formula": "Ba5SiAt4", "space_group": "I4/m", "property": "optical response and colour of a metal", "method": {"name": "r²SCAN+rVV10", "program": "dft", "known_error": "In our tests on 21 metals, its reflectance near 633 nm missed the measured one by 4 percentage points in the median, but by 19 to 28 in copper, TiN and AuAl₂, and in an earlier test by 38 in VN."}, "notes": ["The spectrum is that of independent particles, without local fields or spin–orbit coupling. The free electrons' damping isn't calculated, but taken as 0.1 eV. The transitions between bands are smeared by 0.1 eV, and their lifetimes, which would smooth peaks and dips, are left out.", "A reflectance is a flat surface's at normal incidence, and the colour is that of its mirror reflection in daylight. They and ε are means over polarisations. The film is free-standing and has that mean ε, and the sunlight is AM1.5G. The sphere is far smaller than the wavelength, and a value for a range is a mean over photon energy.", "The lowest plasmon is taken as the first energy at which ε₁ rises through zero with an ε₂ under 2, or under 5 if that zero is sharp. The strongest peak of energy loss can lie far higher. Over 8 eV ε₁ often grazes zero, so the plasmon can be many eV wide, and another zero could have counted. Its energy hasn't been tested against measurement.", "The remaining notes are on the crystal's structure and ground state.", "Nearly all the compounds of At from which the hull is built are copies of like elements' compounds, so a missing competing phase is likelier than usual.", "Spin–orbit coupling, left out unless a result names it, is strong in At. In our r²SCAN tests it raised four astatides' formation energies by 0.2 eV per At atom, lowered KAtF₄'s by as much, and narrowed the astatides' gaps by up to 0.9 eV."], "structure": {"cell": {"a": 11.245, "c": 7.04}, "sites": [["Ba", "2a", 0, 0, 0], ["Ba", "8h", 0.2338, 0.4017, 0], ["Si", "2b", 0, 0, 0.5], ["At", "8h", 0.0877, 0.6885, 0]], "relaxed_in": "r²SCAN+rVV10", "starting_structure": "a guess, made by putting other elements into another crystal's structure, with its cell estimated from like compounds, by learned potentials and a fit to DFT's volumes"}, "values": {"unscreened_plasma_energy_of_free_electrons_eV": 2.69, "least_unscreened_plasma_energy_over_polarisations_eV": 2.55, "polarisation_of_plasmon_and_onset": "along c", "lowest_plasmon_eV": 9.92, "interband_onset_eV": null, "reflectance_percent": {"450 nm": 17, "550 nm": 20, "633 nm": 24, "650 nm": 26}, "permittivity_at_633_nm": {"ε1": 1.4, "ε2": 4.6}, "interband_ε2": {"0.5 eV": 6.2, "0.75 eV": 2.1, "1 eV": 1.8, "1.25 eV": 4.6, "1.5 eV": 5.7, "2 eV": 4.3, "3 eV": 2.5, "5 eV": 3.9}, "colour_CIELAB": {"L*": 53, "a*": 2, "b*": 7, "C*": 7}, "sunlight_absorbed_by_an_opaque_piece_percent": 71, "daylight_through_a_10_nm_film_percent": 67, "width_of_hyperbolic_range_eV": 0.0, "absorption_of_a_small_sphere_in_water_um2_per_um3": {"400 to 700 nm": 21, "700 to 1350 nm": 14}, "mean_interband_ε2_from_800_to_2500_nm": 3.6}, "ground_state": {"method": "r²SCAN+rVV10", "program": "dft", "energy_above_hull_meV_per_atom": 0, "magnetic_order": "none"}, "notes_on_the_results": {"notes": ["The free electrons' plasma energy is 2.69 eV (2.6 across c and 3.0 along c). The plasmon is given for light polarised along c, where the crystal conducts best. That polarisation's ε₁ first rises through zero at 1.05 eV, but with an ε₂ of 2.5 that is too damped to count as a plasmon. With such a loss a zero counts only if its width is under a fifth of its energy, and this one's width is 0.23 eV, which depends on the assumed damping. The lowest zero that is sharp, or has little loss, is the plasmon at 9.92 eV.", "Up to 8 eV, the mean ε₂ of the transitions between bands has local peaks of 6.0 at 1.6 eV and 6.4 at 6.1 eV. For light polarised along c, the ε₂ of the transitions between bands is already over 1 at 0.3 eV, the lowest energy that is looked at, so no onset is given. A clear window, in which it stays under 1 just above the plasmon, is looked for only where the plasmon lies under 5 eV.", "At 633 nm, depending on the polarisation, it reflects 26% across c and 22% along c, a contrast of 4 points.", "Between 0.5 and 5 eV, a small sphere of it in water absorbs with its most prominent peak at 0.91 eV, where its cross-section for each volume is 36 μm² per μm³ and ε is −3.7 + 2.2i for the polarisation that absorbs most. The sphere's plasmon needs ε₁ near −3.5 and a small ε₂.", "From 6.82 eV to 7.12 eV, ε₁ is negative for one polarisation and positive for another. But to count as hyperbolic it has to be larger in size than ε₂ in both, and no such range is 0.05 eV wide. Within that stretch it comes nearest at 6.91 eV, where ε is −0.18 + 5.2i across c and 0.22 + 5.8i along c."]}, "run_times": {"this_property": ["r²SCAN+rVV10 single point with independent-particle optics (10 atoms, 160 k-points, 140 empty bands, k·p interpolation between the k-points): 24 min on 16 vCPUs (Intel Xeon)."]}}